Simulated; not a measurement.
{"material": "amorphous SiO₂/largely crystalline HfO₂ with an oxide layer of 75% Ho and 25% Ti", "family": "dipole layers between amorphous silica and largely crystalline hafnia", "design": {"dopant": "Ti", "codopant": "Ho", "share": 75}, "added_cations_1e14_per_cm2": {"Ho": 5.44, "Ti": 1.81}, "method": "Learned potentials made this structure. NEP89 quenched the two films, and PET-MAD relaxed them, and then, with every mass set to 25 u, melted the middle of the stack at 5000 K, held it at 3200 K for 4.5 ps, cooled it to 1400 K in 9 ps and then to 100 K, and relaxed it. r²SCAN in our DFT code at 500 eV (PAW, Γ point, dipole correction) then relaxed it for up to 12 steps, towards 0.12 eV/Å. Atoms tagged 0 stayed where the potentials put them, and those tagged 2 moved as one body. The undoped stacks' and crystalline oxides' values were calculated beforehand in our DFT code, with the same PAW files. A threshold shift is the vacuum step of a blank, which is the same stack with a layer of HfO₂, less this stack's. The learned potential is poor for open 4f shells, so it melted Y in place of Ho, and only the DFT relaxation tells the two apart. There Ho is trivalent, with its 4f electrons held in the core, so their levels are left out of the gap.", "check_against_measurements": "This method missed its check: for six elements, differences between mean shifts were 0.32 V off, where 0.25 was allowed and predicting no change gives 0.44. That supports a large change's direction, and not its size. The other quantities are unchecked. No measured shift was compared for Ho. Measured with Ti alone, in other stacks: about +0.25 V for 1 nm of its oxide (Maeng et al., Applied Physics Letters 96, 082905, 2010).", "limits": "There is no silicon channel, gate metal or fixed charge, and the layer was put at the interface by hand. The potentials have no explicit long-range electrostatics. PET-MAD's energies favour large dipoles more than r²SCAN's do, so it probably exaggerates differences between layers. The slab's free faces can set its gap. The melt's height is fixed by an assumed volume for each oxide, which the added thickness mostly repeats.", "note": "This is one small glass. Its step scatters from glass to glass by 0.6 to 1.2 V, depending on the layer, so only the mean of many is a prediction. A state's shares are as our DFT code divides it among the atoms, and another division would give other shares.", "caution": "Some of these results are doubtful; see the notes after them.", "zero_of_the_shifts": "The blank only adds HfO₂ to HfO₂, which should shift nothing, yet its vacuum step lies 0.26 ± 0.05 V from that of the stack with no layer, for an unknown cause. So the zero of these shifts is unsure by about that much, and those from the blank were mostly more negative than the measured ones. This layer's mean shift is negative from the blank and positive from the stack with no layer, so the calculation doesn't show which way it moves a threshold.", "threshold_shift_of_all_cells_V": {"mean": -0.199, "standard_error": 0.074, "cells": 127, "mean_from_the_stack_with_no_layer": 0.061}, "r2SCAN": {"vacuum_step_hafnia_less_silica_eV": -1.604, "slab_gap_eV": 3.238, "highest_filled_state_shares": {"Si": 0.0, "O": 0.93, "Hf": 0.01, "Ho": 0.05, "Ti": 0.0}, "lowest_empty_state_shares": {"Si": 0.01, "O": 0.22, "Hf": 0.02, "Ho": 0.01, "Ti": 0.74}, "threshold_shift_V": 0.078, "largest_force_left_eV_per_angstrom": 0.061, "dopants": {"Ho": {"effective_coordination_number": 5.29, "oxygen_bond_angstrom": 2.249, "share_of_its_oxygens_on_Si": 0.46, "share_of_its_oxygens_on_Hf": 0.54}, "Ti": {"effective_coordination_number": 4.42, "oxygen_bond_angstrom": 1.885, "share_of_its_oxygens_on_Si": 0.7, "share_of_its_oxygens_on_Hf": 0.2}}, "Si_O_Si_bridges": 41, "oxygens_on_one_Si": 14, "O_O_bonds": 0}, "structure_from_the_learned_potentials": {"cell_angstrom": [10.5, 10.5, 29.0], "elements": "Si Si O O Si O Si O Si Si O O O O O O Si O O Si O O Si O O O O O Si O O O O Si O O Si Si O O Si O Si Si O O Si Si O O O O O O Si O O O O O O O Si O O Si O Si Si O O Si O O O Hf Hf O Hf Hf O Hf Hf O O O O O O Hf O O O O O O O O O Hf Hf O O O Hf Hf O O O Hf O O O O Hf O Hf O O Hf Hf O Hf Hf Hf Hf O O O O O Hf O Hf O O O O O Hf O O O Hf O O O Ho Ti O O O Ho O O O O O O Ho O Ho Ho Ho Ti", "tags": "101011110001111000100001101100000001100111100011101010011100011000010001112212221112122122111221222121121112122221211122121121211122221121211122111111111111111111111", "positions_angstrom": [[3.739, 5.543, 14.127], [3.743, 7.962, 6.118], [9.312, 3.914, 11.518], [6.683, 7.696, 8.013], [8.948, 5.926, 14.912], [1.2, 7.725, 9.538], [5.374, 8.241, 11.046], [2.727, 5.654, 9.233], [7.82, 4.75, 7.171], [2.595, 2.684, 7.447], [5.491, 1.182, 6.284], [5.113, 2.923, 12.564], [6.8, 4.686, 11.75], [3.152, 1.409, 13.298], [5.884, 9.593, 10.232], [7.615, 5.301, 8.689], [2.109, 6.927, 8.427], [10.08, 1.79, 8.284], [6.126, 6.932, 10.377], [6.416, 6.373, 8.897], [4.412, 10.348, 8.246], [3.906, 3.559, 7.766], [4.159, 0.345, 6.71], [10.425, 9.736, 15.382], [3.8, 7.986, 11.068], [9.396, 4.462, 7.007], [5.609, 0.415, 13.026], [4.425, 1.136, 10.752], [6.806, 7.455, 6.401], [1.114, 6.364, 7.295], [6.284, 1.548, 8.781], [2.072, 2.208, 8.883], [2.573, 7.153, 5.266], [4.028, 4.717, 8.887], [5.128, 5.672, 8.234], [0.553, 8.001, 12.77], [10.414, 8.819, 9.372], [6.64, 1.864, 7.215], [7.368, 5.939, 6.145], [4.298, 5.413, 12.564], [0.366, 3.445, 11.741], [9.059, 7.446, 14.437], [6.523, 9.619, 13.463], [9.496, 8.738, 6.473], [3.752, 9.564, 5.818], [1.523, 3.654, 6.774], [4.509, 1.421, 12.376], [0.718, 1.422, 9.379], [4.597, 4.172, 10.295], [0.493, 5.216, 5.078], [8.697, 6.561, 11.842], [6.892, 3.44, 6.938], [2.631, 6.693, 13.975], [9.544, 8.254, 8.034], [1.056, 6.641, 5.703], [9.506, 8.8, 10.686], [0.695, 10.274, 9.312], [0.46, 2.079, 10.818], [3.296, 7.754, 7.682], [2.926, 1.389, 6.557], [8.011, 1.134, 6.818], [0.664, 2.854, 13.265], [5.24, 4.32, 11.775], [10.473, 7.84, 5.521], [5.292, 7.533, 5.785], [9.605, 1.288, 6.79], [10.063, 10.273, 6.408], [5.271, 0.424, 9.525], [0.107, 3.94, 6.07], [7.954, 8.522, 5.931], [10.096, 2.412, 5.681], [8.328, 5.013, 12.163], [0.76, 0.487, 18.163], [8.306, 0.02, 17.773], [1.95, 3.938, 22.105], [8.67, 0.437, 23.487], [7.09, 1.933, 17.927], [4.668, 7.443, 21.912], [3.423, 0.44, 23.497], [6.084, 2.189, 22.386], [3.284, 2.265, 19.572], [2.084, 9.113, 18.206], [2.048, 2.064, 17.767], [9.921, 3.942, 21.901], [0.563, 2.119, 20.301], [9.92, 0.44, 21.905], [4.719, 2.193, 23.863], [8.367, 7.383, 18.588], [4.669, 0.443, 21.909], [0.837, 5.69, 22.387], [3.258, 4.188, 17.854], [5.803, 7.692, 18.19], [8.682, 9.333, 20.117], [9.918, 7.441, 21.902], [1.949, 7.442, 22.107], [5.784, 2.172, 20.218], [9.967, 2.192, 23.861], [7.527, 9.19, 23.911], [7.527, 5.685, 23.916], [7.184, 9.105, 18.778], [6.084, 9.19, 22.389], [2.995, 4.07, 14.476], [5.932, 3.756, 18.088], [2.276, 2.19, 23.922], [9.948, 7.617, 19.762], [9.874, 0.457, 19.665], [3.298, 0.355, 18.029], [2.278, 9.19, 23.921], [0.7, 7.412, 18.16], [3.422, 7.44, 23.498], [7.199, 0.439, 22.095], [4.669, 3.947, 21.911], [1.949, 0.44, 22.108], [5.842, 0.237, 18.29], [0.836, 2.189, 22.39], [8.761, 4.493, 18.427], [9.772, 3.919, 16.671], [3.389, 9.176, 19.853], [9.968, 9.186, 23.861], [8.673, 7.436, 23.488], [9.883, 3.705, 19.857], [7.526, 2.187, 23.91], [4.434, 0.5, 19.778], [4.517, 7.418, 19.766], [0.835, 9.189, 22.39], [1.989, 5.662, 18.654], [7.199, 3.94, 22.096], [5.843, 5.677, 20.128], [5.932, 1.798, 16.252], [0.687, 9.208, 20.152], [7.196, 7.438, 22.103], [3.422, 3.939, 23.498], [9.968, 5.687, 23.858], [8.672, 3.937, 23.486], [0.396, 5.687, 20.18], [8.522, 4.864, 13.766], [4.719, 5.69, 23.873], [0.849, 2.681, 16.018], [2.276, 5.69, 23.918], [4.574, 3.88, 19.722], [3.162, 7.228, 18.246], [8.619, 2.087, 19.49], [4.721, 9.192, 23.867], [6.082, 5.687, 22.394], [6.381, 9.624, 15.097], [4.886, 5.544, 15.238], [5.981, 8.368, 12.578], [4.531, 0.032, 16.162], [9.279, 8.182, 12.453], [5.87, 9.164, 20.328], [1.331, 4.701, 11.523], [8.152, 9.721, 13.22], [0.937, 7.941, 15.05], [0.709, 3.851, 18.255], [8.047, 5.379, 16.147], [3.262, 5.549, 20.139], [10.448, 5.535, 15.541], [8.554, 2.349, 16.514], [3.186, 1.88, 16.04], [8.648, 0.125, 15.497], [2.597, 9.051, 16.284], [6.995, 5.798, 18.006], [2.168, 6.707, 11.727], [4.668, 3.59, 16.162], [2.009, 2.534, 14.423]]}, "structure_after_r2SCAN": {"cell_angstrom": [10.5, 10.5, 29.0], "elements": "Si Si O O Si O Si O Si Si O O O O O O Si O O Si O O Si O O O O O Si O O O O Si O O Si Si O O Si O Si Si O O Si Si O O O O O O Si O O O O O O O Si O O Si O Si Si O O Si O O O Hf Hf O Hf Hf O Hf Hf O O O O O O Hf O O O O O O O O O Hf Hf O O O Hf Hf O O O Hf O O O O Hf O Hf O O Hf Hf O Hf Hf Hf Hf O O O O O Hf O Hf O O O O O Hf O O O Hf O O O Ho Ti O O O Ho O O O O O O Ho O Ho Ho Ho Ti", "tags": "101011110001111000100001101100000001100111100011101010011100011000010001112212221112122122111221222121121112122221211122121121211122221121211122111111111111111111111", "positions_angstrom": [[3.79, 5.399, 14.01], [3.743, 7.962, 6.118], [9.387, 3.881, 11.125], [6.683, 7.696, 8.013], [8.996, 5.686, 14.587], [1.195, 7.698, 9.535], [5.328, 8.188, 10.977], [2.738, 5.662, 9.242], [7.82, 4.75, 7.171], [2.595, 2.684, 7.447], [5.491, 1.182, 6.284], [5.189, 2.805, 12.55], [6.836, 4.52, 11.487], [3.053, 1.34, 13.011], [5.905, 9.54, 10.201], [7.615, 5.301, 8.689], [2.109, 6.927, 8.427], [10.08, 1.79, 8.284], [6.11, 6.882, 10.374], [6.416, 6.373, 8.897], [4.412, 10.348, 8.246], [3.906, 3.559, 7.766], [4.159, 0.345, 6.71], [10.475, 9.517, 14.938], [3.76, 7.943, 10.953], [9.396, 4.462, 7.007], [5.462, 0.248, 13.114], [4.483, 1.082, 10.708], [6.806, 7.455, 6.401], [1.114, 6.364, 7.295], [6.284, 1.548, 8.781], [2.072, 2.208, 8.883], [2.573, 7.153, 5.266], [4.028, 4.717, 8.887], [5.128, 5.672, 8.234], [0.553, 7.709, 12.61], [10.441, 8.807, 9.343], [6.64, 1.864, 7.215], [7.368, 5.939, 6.145], [4.398, 5.311, 12.47], [0.382, 3.373, 11.588], [8.994, 7.239, 14.224], [6.514, 9.463, 13.371], [9.496, 8.738, 6.473], [3.752, 9.564, 5.818], [1.523, 3.654, 6.774], [4.511, 1.328, 12.31], [0.74, 1.368, 9.332], [4.558, 4.052, 10.251], [0.493, 5.216, 5.078], [8.677, 6.489, 11.565], [6.892, 3.44, 6.938], [2.687, 6.55, 13.843], [9.544, 8.254, 8.034], [1.056, 6.641, 5.703], [9.54, 8.845, 10.655], [0.75, 10.231, 9.208], [0.489, 1.932, 10.802], [3.296, 7.754, 7.682], [2.926, 1.389, 6.557], [8.011, 1.134, 6.818], [0.542, 2.842, 13.148], [5.285, 4.184, 11.683], [10.473, 7.84, 5.521], [5.292, 7.533, 5.785], [9.605, 1.288, 6.79], [10.063, 10.273, 6.408], [5.314, 0.383, 9.491], [0.107, 3.94, 6.07], [7.954, 8.522, 5.931], [10.096, 2.412, 5.681], [8.369, 4.916, 11.817], [0.839, 0.119, 17.727], [8.419, -0.273, 17.408], [2.09, 3.562, 21.628], [8.81, 0.061, 23.01], [7.109, 1.599, 17.583], [4.808, 7.067, 21.434], [3.563, 0.063, 23.019], [6.224, 1.813, 21.909], [3.408, 1.912, 19.206], [2.176, 8.794, 17.834], [2.112, 1.736, 17.421], [10.061, 3.565, 21.424], [0.685, 1.754, 19.808], [10.06, 0.064, 21.428], [4.859, 1.816, 23.386], [8.453, 7.02, 18.098], [4.809, 0.067, 21.432], [0.977, 5.313, 21.91], [3.331, 3.814, 17.473], [5.877, 7.327, 17.736], [8.786, 8.944, 19.642], [10.058, 7.064, 21.424], [2.089, 7.065, 21.629], [5.946, 1.798, 19.701], [10.107, 1.816, 23.384], [7.667, 8.814, 23.433], [7.667, 5.309, 23.438], [7.282, 8.734, 18.288], [6.224, 8.813, 21.912], [3.009, 3.932, 14.292], [5.996, 3.449, 17.664], [2.416, 1.814, 23.445], [10.038, 7.251, 19.266], [9.938, 0.095, 19.189], [3.368, 0.038, 17.646], [2.418, 8.814, 23.444], [0.76, 7.103, 17.626], [3.562, 7.063, 23.021], [7.339, 0.063, 21.618], [4.809, 3.571, 21.434], [2.089, 0.063, 21.631], [5.914, -0.145, 17.831], [0.976, 1.813, 21.913], [8.822, 4.199, 18.05], [9.794, 3.64, 16.288], [3.516, 8.829, 19.439], [10.108, 8.81, 23.384], [8.813, 7.06, 23.01], [9.977, 3.343, 19.412], [7.666, 1.811, 23.433], [4.55, 0.139, 19.337], [4.624, 7.062, 19.311], [0.975, 8.812, 21.912], [2.084, 5.319, 18.213], [7.339, 3.563, 21.619], [5.964, 5.321, 19.681], [5.984, 1.504, 15.9], [0.797, 8.827, 19.68], [7.336, 7.061, 21.626], [3.562, 3.563, 23.02], [10.108, 5.311, 23.381], [8.812, 3.561, 23.009], [0.533, 5.359, 19.716], [8.61, 4.677, 13.394], [4.859, 5.314, 23.396], [0.872, 2.343, 15.717], [2.416, 5.314, 23.44], [4.659, 3.541, 19.277], [3.227, 6.901, 17.831], [8.721, 1.752, 19.076], [4.861, 8.816, 23.39], [6.222, 5.311, 21.917], [6.488, 9.349, 14.991], [4.942, 5.337, 15.115], [5.895, 8.251, 12.517], [4.564, -0.24, 15.786], [9.298, 8.039, 12.326], [6.008, 8.784, 19.858], [1.416, 4.572, 11.406], [8.106, 9.626, 13.028], [0.953, 7.683, 14.869], [0.78, 3.541, 17.834], [8.096, 5.018, 15.757], [3.373, 5.205, 19.692], [10.495, 5.302, 15.194], [8.596, 2.068, 16.157], [3.238, 1.616, 15.693], [8.733, -0.059, 15.174], [2.646, 8.781, 15.91], [7.036, 5.459, 17.566], [2.203, 6.578, 11.625], [4.737, 3.273, 15.78], [1.979, 2.403, 14.168]]}, "notes_on_the_results": {"known_limit": "Where our DFT code holds a lanthanide's 4f shell in the core, it uses pslibrary's PAW files with an added f projector. That projector was set by agreement with VASP, so a repeat in VASP isn't wholly independent. "}, "run_times": ["melt and quench of 2 cells with the learned potential PET-MAD, 64 runs (165 atoms): 2,099 to 6,058 s each on 4 vCPUs (AMD EPYC, Intel Xeon).", "r²SCAN relaxation in our DFT code, 128 runs (165 atoms): 140 to 911 s each on 16 vCPUs (AMD EPYC, Intel Xeon).", "HSE06 single point in our DFT code, 4 runs (165 atoms): 481 to 736 s each on 16 vCPUs (AMD EPYC)."]}